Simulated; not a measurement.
{"formula": "Ba2MgP2", "space_group": "Cmc2_1", "property": "electronic permittivity and Born charges", "method": {"name": "HSE06 perturbation theory, with the ions held, on the structure from r²SCAN+rVV10", "program": "dft", "known_error": "In our tests of HSE06 on 19 crystals without moments, the electronic permittivity was typically 2% from the measured one, and at worst 35% too low."}, "notes": ["The indices and the reflectance, at normal incidence, hold well below the gap and above the vibrations, and the polarisability is by Clausius and Mossotti's relation. A single permittivity is a mean over directions, and the single index and the reflectance follow from the mean electronic permittivity. The principal indices are listed lowest first, and the birefringence is their spread.", "Tensors have x along a and y in the plane of a and b, and a Born tensor is that of the atom at its site's listed position, with a row for each direction of the field. An element's sites are numbered in the structure's order.", "The structure's stability wasn't tested in HSE06.", "The remaining notes are on the crystal's structure and ground state.", "The gap in r²SCAN+rVV10 is typically 20 to 30% too narrow, by our tests."], "caution": "Some of these results are doubtful; see the notes after them.", "values": {"electronic_permittivity": 7.28, "refractive_index": 2.7, "principal_refractive_indices": [2.645, 2.711, 2.739], "birefringence": 0.094, "reflectance_below_the_gap": 0.211, "electronic_polarisability_Å3_per_formula_unit": 24.4, "electronic_permittivity_tensor": [[7.35, 0, 0], [0, 7.0, 0], [0, 0, 7.5]], "born_charges_e": [{"site": "Ba1", "mean": 2.28, "tensor": [[2.42, 0, 0], [0, 1.65, -0.08], [0, -0.09, 2.78]]}, {"site": "Ba2", "mean": 2.46, "tensor": [[2.34, 0, 0], [0, 2.98, -0.61], [0, -0.61, 2.08]]}, {"site": "Mg", "mean": 1.79, "tensor": [[2.04, 0, 0], [0, 1.59, -0.06], [0, 0.12, 1.74]]}, {"site": "P1", "mean": -3.23, "tensor": [[-3.38, 0, 0], [0, -3.22, -0.09], [0, -0.07, -3.09]]}, {"site": "P2", "mean": -3.3, "tensor": [[-3.41, 0, 0], [0, -2.99, 0.42], [0, 0.06, -3.5]]}]}, "structure": {"cell": {"a": 4.468, "b": 16.898, "c": 8.002}, "sites": [["Ba", "4a", 0, 0.0445, 0], ["Ba", "4a", 0, 0.2033, 0.3273], ["Mg", "4a", 0, 0.4074, 0.1397], ["P", "4a", 0, 0.1674, 0.7097], ["P", "4a", 0, 0.4458, 0.8061]], "relaxed_in": "r²SCAN+rVV10", "starting_structure": "a calculated one, made by putting other elements into a structure from the Materials Project or the Crystallography Open Database and relaxing it with the learned potential PET-OMat"}, "ground_state": {"method": "r²SCAN+rVV10", "program": "dft", "energy_above_hull_meV_per_atom": 0, "magnetic_order": "none"}, "notes_on_the_results": {"notes": ["Where the gap without exact exchange is narrow or closed, as it is here, HSE06's electronic permittivity can be far off."]}, "run_times": {"this_property": ["HSE06 single point (10 atoms, 36 k-points): 25 s on 16 vCPUs (AMD EPYC).", "HSE06 DFPT permittivity and Born charges with their ground state (10 atoms, 36 k-points, further k-points of its own for the field's response): 2.9 min on 32 vCPUs (AMD EPYC).", "Together these used 1.7 vCPU-hours."]}}